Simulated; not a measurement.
{"formula": "InAlP2", "space_group": "I-42d", "property": "point defect", "of": {"defect": "C on P's site"}, "method": {"name": "HSE06 supercell at one k-point, with the atoms held where r²SCAN left them after a search in PBEsol, and corrected for its size", "program": "VASP 6.6.1, with our DFT code for the band gap and the permittivities, and pydefect 0.10.1 for the correction", "known_error": "Only two deep acceptors' levels were checked, which were 0.06 and 0.13 eV deeper than measured."}, "notes": ["Charges from +3 to −1 were calculated, in a supercell of 48 atoms whose images lie 10.6 Å apart. There, at one mean-value k-point, away from Γ, VASP relaxed 15 defect structures with PBEsol, and then, with r²SCAN, the best at each charge that the defect held. A relaxation stops, often at its first step in the second functional, once it is predicted to gain under 4 meV more in the first or 8 meV in the second, and that gain is counted. One that runs out of steps may have up to 50 meV left. The size correction (after Kumagai and Oba) uses a static permittivity of 10.9 to 11.1 by axis.", "Only the nearest neighbours are listed, so longer bonds may be left out.", "A shallow level's depth isn't the hybrid's own, since the model takes its mass and permittivity from the study in r²SCAN.", "The remaining notes are on the crystal's structure and ground state.", "The gap in r²SCAN is typically 20 to 30% too narrow, by our tests."], "caution": "Some of these results are doubtful; see the notes after them.", "values": {"host_band_gap_eV": 2.36, "stable_charges": [0, -1], "transition_levels": [{"charges": "0/-1", "above_valence_band_eV": 0.05, "below_conduction_band_eV": 2.3, "kind": "shallow acceptor"}]}, "structure": {"cell": {"a": 5.691, "c": 11.327}, "sites": [["In", "4a", 0, 0, 0], ["Al", "4b", 0, 0, 0.5], ["P", "8d", 0.2773, 0.25, 0.125]], "relaxed_in": "r²SCAN", "starting_structure": "a calculated one from the Alexandria database"}, "ground_state": {"method": "r²SCAN", "program": "our DFT code", "energy_above_hull_meV_per_atom": 0, "magnetic_order": "none"}, "notes_on_the_results": {"notes": ["VASP then ran HSE06 on four of the defect's structures and on the perfect cell, with the atoms held. Those are the states that were stable in r²SCAN or might become so, and the hybrid hasn't tested any other charge. The valence-band top is the perfect cell's highest level, moved by r²SCAN's step from its k-point to the true top, and the gap of 2.4 eV is HSE06's by our DFT code.", "As the Fermi level rises through the gap, the defect's charge goes from 0 to −1. (0/−1) is shallow: no deeper state of its hole was found, and a hydrogen-like model with a calculated band mass of 0.48 free-electron masses binds it by roughly 0.054 eV. No positive state was found to be stable in the gap (though the crossing (+1/−1) lies only 0.05 eV inside the valence band).", "Counting from the valence-band top, the study from r²SCAN's energies, in the same gap, has (0/−1) shallow, about 0.054 eV from the valence-band top by a hydrogen-like model.", "At a charge of −1, it has 2 Al at 1.99 Å and 2 In at 2.25 Å, where P had 2 Al at 2.37 Å and 2 In at 2.55 Å.", "In HSE06 some of the charge is in a band at a charge of 0, so that state is left out.", "These further numbers aren't settled. A state at a charge of 0 isn't counted, since some of the charge is in a band. If it is counted, then by HSE06's own states, at +2, +1, 0 and −1, (0/−1) lies 0.22 eV above the valence-band top. The energy of so spread a hole depends on the cell. At its one k-point, the perfect crystal's highest filled level lies 0.15 eV below the valence-band top, and the hole gains up to 0.12 eV by exchange with itself."]}, "run_times": {"this_property": ["Our DFT code, r²SCAN single point (8 atoms, 75 k-points): 5 s on 4 vCPUs (AMD EPYC).", "Our DFT code, HSE06 single point with band energies (8 atoms, 75 k-points, bands at 3 k-points): 38 s on 16 vCPUs (AMD EPYC).", "Our DFT code, r²SCAN single point with band energies (8 atoms, 5×5×5 k-mesh, bands at 4 k-points): 6 s on 4 vCPUs (AMD EPYC).", "Our DFT code, r²SCAN DFPT Γ-point phonons, permittivity and Born charges with their ground state (8 atoms, 75 k-points, 7×7×7 k-mesh for the density and further k-points of its own for the field's response): 26 s on 16 vCPUs (AMD EPYC).", "pydefect, finite-size charge corrections, 19 runs: 1 to 3 s each on 4 vCPUs, summing to 39 s.", "Its runs, timed or not, include those on the perfect crystal, and the semilocal search for the defect's structures."]}}